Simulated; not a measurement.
{"film": "amorphous SrTiO₃", "guest": "Rh", "method": "Plane-wave PAW DFT in our DFT code, at Γ, in fixed periodic cells with one added atom of the guest. Many starts were proposed by a learned potential, and r²SCAN found every structure here, with a cutoff of 330 eV, coarse grids and a held total spin. Energies are single points at those structures, with a free spin and the program's search for lower electronic states, in r²SCAN, r²SCAN+rVV10 and PBEsol at 570 eV, and in HSE06 and DD-PBE0 at 510 eV. (The cutoffs are smooth, and the program's warnings quote their upper ends, 10% higher.) Another method may prefer another site, spin or path than r²SCAN's. DD-PBE0 is PBE0 with 1/ε∞ of exact exchange, here 0.26. A full shell with a wide gap was tested for a magnetic state only in r²SCAN. There is no spin–orbit coupling, and no thermal or zero-point term. A cell's highest filled and lowest empty Kohn–Sham levels are given where they lie at the guest, shifted for its images, which can put them outside the gap.", "cells": "The film is modelled by 6 periodic cells, with no surface, which were chosen from 8 for a low energy and a wide gap. First the learned potential PET-MAD-S 1.6 quenched them from the melt at a median rate of about 60 K/ps, with springs to keep hot anions from pairing. r²SCAN, in an earlier build of our DFT code, then aged each by keeping whichever of over 100 local disturbances lowered it, and r²SCAN+rVV10 relaxed it to zero stress. This record uses 2 of them.", "check_against_measurements": "We found no measured energy of solution or charge level to check these against. Ten ions' bonds in silica, two silicate glasses and As₂Se₃ were a mean of 3.7% from those in X-ray absorption, and mostly too long, which missed our mark of 3%. The measured ions have compensating charges nearby, which these lack, and six are in a glass of another composition.", "known_errors": "Cells scatter by a median 0.14 eV, and in 10 trials another seed's first search moved the stablest energy by a mean of 0.15 eV (each about 6% of a typical one), and at worst by 0.65 eV. In cells four times as large, 9 energies at charge +1 moved by a mean of 0.02 eV (about 1%), 16 at +2 by 0.10 eV (2%), and 10 at higher charges by 0.25 eV (5%), and at worst by 0.53 eV. About a tenth of charged sites have a potential that is centred away from the guest, and can be further off. VASP's r²SCAN, at the same structures, differed from 21 energies of solution by a mean of 0.04 eV (1.5%). A search twice as hard found a site over 0.1 eV lower for 16 of 81 charges, and ended that much higher for 3. Real films have rarer and deeper sites, and other defects, than a few small cells do, and their density may differ.", "film_alone": {"atoms_in_a_cell": {"O": 63, "Sr": 21, "Ti": 21}, "density_g_per_cm3": 4.22, "r²SCAN_permittivity_at_Γ_as_a_median_of_three_cells": {"static": 15.32, "optical": 3.8}, "gap_at_Γ_eV": {"r²SCAN": 3.57, "r²SCAN+rVV10": 3.56, "PBEsol": 3.17, "HSE06": 4.8, "DD-PBE0": 5.67}}, "definitions": "An energy of solution is that of moving one atom from its own crystal (fcc Rh, relaxed in each semilocal method on a dense mesh), or from the vacuum, to the lowest site found in a cell. Any electrons go to or from the middle of that method's gap. A real contact sets another Fermi level, and each eV higher adds the charge × 1 eV, so a negative energy needn't mean that the metal dissolves. A charge is the whole cell's, and needn't be the guest's oxidation state. Its images are corrected by Kumagai and Oba's scheme. Charges from −1 to +3 were tried. A learned potential relaxed over 100 starts in a cell, in its voids and its bonds, and at each charge r²SCAN relaxed the lowest few and some others. In cell 1 r²SCAN also started from low sites found there for Ru, W and Mo. In cell 2 r²SCAN also started from low sites found there for Ir, Ni and Mo. The guest replaces no atom, so a slow reaction with the film could end lower. A charge has values only if r²SCAN leaves no loose electron, hole or spin in the film in at least half of the cells, though the film's own bonds may take up or give a pair of electrons. A level under 0 or over the gap lies in a band. Two of the film's atoms count as bonded up to 0.33 Å over their covalent radii's sum, unless both are Si, Ge, B or P and they share two or more N, O or C neighbours. A bond is listed as broken or made only if their distance also changes by over 0.5 Å, and a metal's contacts with metals, Si or Ge aren't listed.", "stablest_charge_at_mid-gap": {"r²SCAN": "+1", "r²SCAN+rVV10": "+1", "PBEsol": "+1", "HSE06": "+2", "DD-PBE0": "+2"}, "its_mean_energy_of_solution_eV": {"from_its_crystal": {"r²SCAN": 1.31, "r²SCAN+rVV10": 1.27, "PBEsol": 1.39}, "from_the_free_atom": {"r²SCAN": -4.1, "r²SCAN+rVV10": -4.52, "PBEsol": -5.29, "HSE06": -3.61, "DD-PBE0": -3.63}}, "references'_moments_μB": {"the_free_atom": 3.0}, "mean_charge_levels_over_the_valence_edge_eV": {"r²SCAN": {"+3/+2": 1.67, "+2/+1": 1.73, "+1/−1": 2.73}, "r²SCAN+rVV10": {"+3/+2": 1.69, "+2/+1": 1.73, "+1/−1": 2.72}, "PBEsol": {"+3/+1": 1.37, "+1/−1": 2.46}, "HSE06": {"+3/+2": 2.18, "+2/+1": 2.41, "+1/−1": 3.62}, "DD-PBE0": {"+3/+2": 2.61, "+2/+1": 2.88, "+1/−1": 4.08}}, "methods_agree_on": {"the_stablest_charge": false, "the_sign_from_its_crystal": true, "the_sign_from_the_free_atom": true}, "by_charge": {"−1": {"mean_from_its_crystal_eV": {"r²SCAN": 3.2, "r²SCAN+rVV10": 3.13, "PBEsol": 3.12}, "mean_from_the_free_atom_eV": {"r²SCAN": -2.21, "r²SCAN+rVV10": -2.66, "PBEsol": -3.55, "HSE06": -1.17, "DD-PBE0": -1.1}, "r²SCAN_lowest_sites": {"cell 1": {"from_its_crystal_eV": 3.3, "charge_correction_in_that_eV": 0.12, "film's_bonds_changed": {"broken": {"Sr–O": 1}, "made": {"Sr–O": 2}}, "neighbours_Å": "O 2.00, O 2.05, Ti 2.43, Ti 2.46, Sr 3.07", "guest's_Bader_charge_e": -0.35, "cell's_moment_μB": 0, "highest_filled_level": {"over_the_film's_valence_edge_eV": 1.98, "share_on_the_guest": 0.65}}, "cell 2": {"charge_correction_in_that_eV": 0.15, "film's_bonds_changed": {"broken": {"Sr–O": 3}, "made": {"Sr–O": 2}}, "neighbours_Å": "O 1.99, O 2.06, Ti 2.42, Sr 3.06, Sr 3.40", "guest's_Bader_charge_e": -0.45, "cell's_moment_μB": 0, "highest_filled_level": {"over_the_film's_valence_edge_eV": 2.17, "share_on_the_guest": 0.74}, "atoms_within_3.6_Å_of_the_guest_xyz": "O 1.24 1.40 -0.69; O -0.64 -1.57 1.17; Ti 1.09 -0.97 1.94; Ti -2.40 -0.86 1.30; O 2.30 -1.79 0.87; Sr -1.95 2.25 -0.70; Sr 2.74 -0.68 -1.34; O -2.75 0.96 1.37; Sr -0.42 -3.10 -0.78; O 2.21 0.51 2.41; O -0.55 1.94 -2.71; Sr -0.67 -0.44 -3.30; Ti 1.15 2.33 -2.24; O -3.02 -1.82 -0.09"}}}, "+1": {"mean_from_its_crystal_eV": {"r²SCAN": 1.31, "r²SCAN+rVV10": 1.27, "PBEsol": 1.39}, "mean_from_the_free_atom_eV": {"r²SCAN": -4.1, "r²SCAN+rVV10": -4.52, "PBEsol": -5.29, "HSE06": -3.6, "DD-PBE0": -3.59}, "r²SCAN_lowest_sites": {"cell 1": {"from_its_crystal_eV": 1.3, "charge_correction_in_that_eV": 0.08, "film's_bonds_changed": {"broken": {"Sr–O": 2}}, "guest's_Bader_charge_e": 0.43, "cell's_moment_μB": 0, "highest_filled_level": {"over_the_film's_valence_edge_eV": 1.35, "share_on_the_guest": 0.73}}, "cell 2": {"charge_correction_in_that_eV": 0.08, "film's_bonds_changed": {"broken": {"Sr–O": 3, "Ti–O": 1}, "made": {"Sr–O": 2}}, "neighbours_Å": "O 1.99, O 2.03, O 2.04, O 2.10, Ti 2.40, Ti 2.53", "guest's_Bader_charge_e": 0.57, "cell's_moment_μB": 0, "highest_filled_level": {"over_the_film's_valence_edge_eV": 1.2, "share_on_the_guest": 0.63}, "lowest_empty_level": {"over_the_film's_valence_edge_eV": 3.22, "share_on_the_guest": 0.24}}}}, "+2": {"mean_from_its_crystal_eV": {"r²SCAN": 1.36, "r²SCAN+rVV10": 1.31, "PBEsol": 1.88}, "mean_from_the_free_atom_eV": {"r²SCAN": -4.04, "r²SCAN+rVV10": -4.47, "PBEsol": -4.8, "HSE06": -3.61, "DD-PBE0": -3.63}, "r²SCAN_lowest_sites": {"cell 1": {"from_its_crystal_eV": 1.2, "charge_correction_in_that_eV": 0.22, "film's_bonds_changed": {"broken": {"Sr–O": 9}, "made": {"Sr–O": 8}}, "neighbours_Å": "O 1.99, O 2.00, O 2.04, O 2.13", "guest's_Bader_charge_e": 0.92, "cell's_moment_μB": 1.0, "guest's_Hirshfeld_moment_μB": 0.83, "highest_filled_level": {"over_the_film's_valence_edge_eV": 1.28, "share_on_the_guest": 0.67}, "lowest_empty_level": {"over_the_film's_valence_edge_eV": 2.15, "share_on_the_guest": 0.73}}, "cell 2": {"charge_correction_in_that_eV": 0.33, "film's_bonds_changed": "none", "neighbours_Å": "O 2.00, O 2.00, O 2.12, O 2.17, O 2.31", "guest's_Bader_charge_e": 0.95, "cell's_moment_μB": 1.0, "guest's_Hirshfeld_moment_μB": 0.77, "highest_filled_level": {"over_the_film's_valence_edge_eV": 0.52, "share_on_the_guest": 0.54}, "lowest_empty_level": {"over_the_film's_valence_edge_eV": 2.34, "share_on_the_guest": 0.64}, "atoms_within_3.6_Å_of_the_guest_xyz": "O -1.15 -1.18 1.13; O 0.46 -1.51 -1.23; O -0.48 1.23 1.65; O 0.76 1.23 -1.62; O 1.70 -0.59 1.44; Ti 0.25 -0.85 2.59; Ti 1.14 -0.42 -2.53; Ti -2.27 0.41 1.76; O -2.85 1.26 0.16; Sr -0.28 3.12 0.08"}}}, "+3": {"mean_from_its_crystal_eV": {"r²SCAN": 1.47, "r²SCAN+rVV10": 1.41, "PBEsol": 1.81}, "mean_from_the_free_atom_eV": {"r²SCAN": -3.93, "r²SCAN+rVV10": -4.38, "PBEsol": -4.86, "HSE06": -3.39, "DD-PBE0": -3.4}, "r²SCAN_lowest_sites": {"cell 1": {"from_its_crystal_eV": 0.95, "charge_correction_in_that_eV": 0.31, "film's_bonds_changed": {"broken": {"Sr–O": 48, "Ti–O": 14}, "made": {"Sr–O": 43, "Ti–O": 16}}, "guest's_Bader_charge_e": 1.33, "cell's_moment_μB": 0, "highest_filled_level": {"over_the_film's_valence_edge_eV": 0.7, "share_on_the_guest": 0.55}}, "cell 2": {"charge_correction_in_that_eV": 0.55, "film's_bonds_changed": {"broken": {"Sr–O": 5, "Ti–O": 4}, "made": {"Sr–O": 4, "Ti–O": 2}}, "guest's_Bader_charge_e": 1.31, "cell's_moment_μB": 0, "highest_filled_level": {"over_the_film's_valence_edge_eV": 0.42, "share_on_the_guest": 0.56}}}}}, "doubts": ["Some of these results are doubtful; see the notes after them."], "notes_on_the_results": {"doubts": ["At charge +3, the cells' sites rank quite differently in PBEsol than in r²SCAN, so the mean there is probably too high, and its levels unsure."]}, "run_times": ["the guest's starting places, by geometry alone, 2 runs: 7 s each on 4 vCPUs (AMD EPYC, Intel Xeon).", "relaxations with a learned potential, and not DFT, 20 runs (106 atoms): 3 to 17 s each on one shared H100.", "relaxations at each charge, in r²SCAN at the searches' cutoff, in our DFT code, 2 runs (106 atoms): 262 to 283 s each on one H100.", "relaxations at each charge, in r²SCAN at the searches' cutoff, in our DFT code, 10 runs (106 atoms): 528 to 1,877 s each on 4 vCPUs (AMD EPYC 9755).", "relaxations of the film with the guest taken out, in r²SCAN at the searches' cutoff, in our DFT code, 4 runs (105 atoms): 265 to 762 s each on 4 vCPUs (AMD EPYC 9755).", "single points in r²SCAN, then r²SCAN+rVV10, then PBEsol, with the search for lower states, in our DFT code, 12 runs (105 to 106 atoms): 117 to 526 s each on 8 vCPUs (AMD EPYC, AMD EPYC 9755).", "single points in HSE06, then DD-PBE0, with the search for lower states, in our DFT code, 2 runs (105 atoms): 17 to 21 s each on one H200.", "single points in r²SCAN, with the search for lower states, in our DFT code, 2 runs (105 atoms): 120 to 194 s each on 8 vCPUs (AMD EPYC 9755).", "single points in HSE06, then DD-PBE0, with the search for lower states, in our DFT code, 10 runs (106 atoms): 28 to 53 s each on one H100.", "the free atom in r²SCAN, in our DFT code (1 atoms): 34 s on 8 vCPUs (AMD EPYC).", "the free atom in r²SCAN+rVV10, in our DFT code (1 atoms): 91 s on 8 vCPUs (Intel Xeon).", "the free atom in PBEsol, in our DFT code (1 atoms): 21 s on 8 vCPUs (AMD EPYC).", "the free atom in HSE06, in our DFT code (1 atoms): 59 s on 8 vCPUs (Intel Xeon).", "the free atom in DD-PBE0, in our DFT code (1 atoms): 40 s on 8 vCPUs (AMD EPYC).", "the guest's own crystal, relaxed in r²SCAN, in our DFT code (1 atoms): 12 s on 8 vCPUs (AMD EPYC).", "the guest's own crystal, relaxed in r²SCAN+rVV10, in our DFT code (1 atoms): 25 s on 8 vCPUs (Intel Xeon).", "the guest's own crystal, relaxed in PBEsol, in our DFT code (1 atoms): 13 s on 8 vCPUs (AMD EPYC)."]}